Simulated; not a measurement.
{"property": "adsorption energy", "adsorbate": "Cr(CO)6", "adsorbate_name": "hexacarbonylchromium", "adsorbate_formula": "C6CrO6", "surface": "bare RuAl(110)", "series": ["Adsorption of the metal carbonyls on bare RuAl(110), changing the metal", "Adsorption of Cr(CO)6 on bare silicides and aluminides, changing the compound"], "definition": "The energy of the slab with one adsorbate, less those of the relaxed clean slab and the free adsorbate, so that a negative one means binding. It has no zero-point, thermal or spin–orbit term.", "method": "Plane-wave PAW DFT, with a dipole correction and Gaussian smearing of 0.2 eV, extrapolated to none. r²SCAN+rVV10 relaxed the slabs at a cutoff of 570 eV with a shifted 2×2 mesh, and their energies are single points with a Γ-centred 3×3 mesh. rev-vdW-DF2 and vdW-DF2 each relaxed the lowest structure and its references again, with no search of its own (so a looser form may be lower in it) and with the slab scaled to its own lattice, at 510 eV (570 for vdW-DF2). The free adsorbate is in a box, at Γ with 0.01 eV of smearing, relaxed from a conformer that the learned potential OrbMol chose. The DFT code's cutoffs are the middle of a smooth edge, and its single points have its search for lower electronic states. The slab's runs have no spin, though r²SCAN+rVV10 would lower the clean one's free energy at this smearing by 0.04 eV by making it magnetic, which is probably an artefact.", "slab": "The slab was cut from the bulk crystal, with 4 atomic layers. The lowest 2 are held at the bulk's places. Its cell has 32 Ru and 32 Al, and one adsorbate on one side, which is 1.00 per nm².", "search": "The learned potential PET-MAD with D3 and another learned potential proposed poses from 240 starts and 64 further moves. DFT took a few steps in 13 trials, and went on to relax 2. The search was for the whole molecule, and didn't look for its reactions, whose products may lie much lower. Starts were put in contact, so a barrier may lie between the gas and a structure here.", "known_errors": "Against 16 measured energies of NH₃ and small organic molecules on Cu, Ag, Au and Pt, r²SCAN+rVV10 failed our check. It missed them by 0.22 eV on average (31% of their mean), always binding too strongly, and changes between like cases by 0.22 eV (42%). The other methods' errors in the energies were 11% in rev-vdW-DF2, 34% in vdW-DF2 and 55% in RPBE (4 cases). None of those adsorbates had Cr. Against the RPA on its own structures, on Cu, Ru, Mo and TiN, r²SCAN+rVV10 bound molecules more strongly by 0.42 eV on average (44%, in 38 cases), and atoms and radicals by 0.45 eV (12%, in 17). rev-vdW-DF2 did so by 21% and 13%. In 70 random cases, two searches that were at least as thorough as this one differed by over 0.05 eV in five (by up to 1.2 eV, or about 50%), and in a sixth only one of them found a minimum with the molecule whole. So a lower structure is missed in a few per cent or more. In 25 cases, 1.3 to 2 times the area moved the energy by 0.02 eV on average (1%), and 0.19 at most. On ten metallic faces two more held layers moved CO's and O's energies by 0.06 eV on average (2%), and by 0.13 at most.", "adsorption_energy_eV": {"r²SCAN+rVV10": -3.56, "rev-vdW-DF2": -3.0, "vdW-DF2": null}, "why_null": {"vdW-DF2": "It didn't keep this form in that functional. It is split into C3CrO3 (bonded to the surface's Al and Ru) and 3 × CO (bonded to the surface's Ru). Within the adsorbate 3 Cr–C bonds opened."}, "agreement": "The 2 functionals agree on the sign. They span 0.56 eV, or 16% of r²SCAN+rVV10's value.", "lower_product_from_another_start": {"about": "So in r²SCAN+rVV10 the whole adsorbate is at best metastable. The barrier to this wasn't calculated and may be high, and other products may lie lower.", "binding": "It is split into C5CrO5 (bonded to the surface's Al and Ru) and CO (bonded to the surface's Al and Ru). Within the adsorbate 2 Cr–C bonds opened and 1 Cr–O bond formed.", "energy_from_the_same_zero_eV": {"r²SCAN+rVV10": -4.45, "rev-vdW-DF2": -3.85, "vdW-DF2": -1.11}}, "log10_of_the_desorption_rate_per_s": {"about": "Only an estimate, which takes the binding energy for the barrier. Its prefactor of 1e16 per second is assumed, and could be off by two or three powers of ten. Each 0.1 eV of error in the energy is about another, and r²SCAN+rVV10 mostly binds too strongly, so the true rate is probably higher, and may lie outside the range. A reaction may come first.", "150 °C": {"r²SCAN+rVV10": -26, "range_over_the_functionals": [-26, -20]}, "300 °C": {"r²SCAN+rVV10": -15, "range_over_the_functionals": [-15, -10]}}, "in_r²SCAN+rVV10": {"geometry": {"about": "A bond here is a distance within 0.4 Å of the sum of two covalent radii, or 0.3 Å with H.", "binding": "4 of its C are each bonded to 1 Al and 2 Ru of the surface; 4 of its O are each bonded to 1 Ru of the surface; its Cr is bonded to 2 Al of the surface.", "bonds_to_the_surface": {"adsorbate C (which had bonds to 1 Cr and 1 O) to surface Ru": {"ang": [2.12, 2.12, 2.13, 2.13, 2.21, 2.22, 2.22, 2.22], "bond_index_ICOBI": [0.52, 0.51, 0.5, 0.5, 0.33, 0.33, 0.32, 0.32]}, "adsorbate O (which had bonds to 1 C) to surface Ru": {"ang": [2.17, 2.17, 2.18, 2.18], "bond_index_ICOBI": [0.32, 0.32, 0.32, 0.32]}, "adsorbate Cr (which had bonds to 6 C) to surface Al": {"ang": [2.66, 2.66], "bond_index_ICOBI": [0.14, 0.14]}, "adsorbate C (which had bonds to 1 Cr and 1 O) to surface Al": {"ang": [2.23, 2.23, 2.23, 2.23], "bond_index_ICOBI": [0.37, 0.36, 0.36, 0.36]}}, "height_of_its_lowest_C_over_the_outermost_Al_and_Ru_ang": 1.57, "its_most_changed_bonds_free_and_adsorbed_ang": {"Cr–C": [[1.895, 2.08], [1.895, 2.077], [1.895, 2.074], [1.895, 2.071]], "C–O": [[1.142, 1.235], [1.142, 1.235], [1.142, 1.234], [1.142, 1.234]]}, "largest_move_in_the_slab_but_for_H_ang": {"Ru": 0.21}, "shortest_distance_to_its_periodic_images_ang": 4.66}, "parts_of_the_energy_eV": {"straining_the_slab": 0.63, "straining_the_adsorbate": 5.82, "between_its_periodic_images_without_the_slab": 0.0, "joining_the_two_in_those_shapes": -10.01}, "rVV10's_term_within_the_whole_eV": -0.94, "bader_charges_e": {"net_on_the_adsorbate's_atoms": -2.77, "at_its_closest_bonds_before_and_after": {"adsorbate O (which had bonds to 1 C)": [-1.18, -1.11], "surface Ru": [-1.84, -1.06], "adsorbate Cr (which had bonds to 6 C)": [1.27, 1.11], "adsorbate C (which had bonds to 1 Cr and 1 O)": [0.97, 0.24]}}, "dipole_of_the_free_adsorbate_debye": 0.0, "work_function_clean_and_covered_eV": [4.82, 5.82], "d_band_centre_of_the_clean_site_from_the_fermi_level_eV": {"Ru": -0.92}, "structure": {"about": "In Å, from the slab's nearest atom, with z along the outward normal.", "cell_ang": [[11.907, 0.0, 0.0], [-5.954, 8.42, 0.0], [0.0, 0.0, 27.0]], "adsorbate": ["Cr 0.00 2.12 1.84", "C 0.00 1.03 3.33", "O 0.00 0.37 4.28", "C -1.45 3.52 1.39", "O -2.39 4.07 1.98", "C 1.45 3.53 1.38", "O 2.38 4.07 1.98", "C -1.45 0.70 1.38", "O -2.38 0.16 1.97", "C 0.00 3.21 3.33", "O 0.00 3.87 4.27", "C 1.45 0.71 1.38", "O 2.38 0.16 1.98"], "nearest_atoms_of_the_slab": ["Ru 0.00 0.00 0.00", "Ru 0.00 4.23 0.00", "Ru -2.92 4.23 -0.12", "Ru 2.92 0.00 -0.12", "Ru -2.92 -0.01 -0.13", "Ru 2.92 4.24 -0.13", "Al 1.52 2.12 -0.34", "Al -1.53 2.11 -0.34", "Al -1.47 -2.15 -0.24", "Al 1.46 6.38 -0.24", "Al 1.47 -2.14 -0.24", "Al -1.47 6.38 -0.24", "Al 4.45 2.12 -0.24", "Al -4.45 2.11 -0.24", "Al -1.49 -0.01 -2.30", "Al 1.49 4.24 -2.30", "Al 1.49 -0.01 -2.30", "Al -1.49 4.24 -2.30"]}}, "as_the_other_functionals_relaxed_it": {"rev-vdW-DF2": {"lattice_longer_by_percent": 0.5, "binding": "4 of its C are each bonded to 1 Al and 2 Ru of the surface; its Cr is bonded to 2 Al of the surface; 4 of its O are each bonded to 1 Ru of the surface.", "bond_from_its_C_to_Ru_ang": 2.12}}, "orbital_levels_from_the_vacuum_eV": {"about": "An empty level within 1.2 eV of the vacuum is left out.", "r²SCAN+rVV10": {"free_adsorbate": {"highest_filled": -6.6, "lowest_empty": -2.26}}}, "runs_below": "They are those on the slab with its adsorbate, and any that ran out of memory. The references' had like inputs, and are left out with their warnings. The first steps were stopped after six on purpose, which the DFT code can call a failure.", "run_times": ["relaxations with a learned potential, and not DFT (77 atoms): 36 s on one shared H100.", "search for poses with the learned potential PET-MAD-S 1.6.0 and D3 (77 atoms): 933 s on 16 vCPUs (AMD EPYC).", "r²SCAN+rVV10 first steps from several poses in the DFT code, 4 runs (77 atoms): 372 to 705 s each on 8 vCPUs (AMD EPYC, Intel Xeon).", "r²SCAN+rVV10 relaxation (77 atoms): 298 s on 8 vCPUs (Intel Xeon).", "r²SCAN+rVV10 single point, 2 runs (77 atoms): 467 to 555 s each on 8 vCPUs (AMD EPYC, Intel Xeon).", "rev-vdW-DF2 relaxation, 2 runs (77 atoms): 72 to 122 s each on 8 vCPUs (AMD EPYC).", "rev-vdW-DF2 single point, 2 runs (77 atoms): 58 to 169 s each on 8 vCPUs (AMD EPYC, Intel Xeon).", "vdW-DF2 relaxation, 2 runs (77 atoms): 343 to 2,289 s each on 8 vCPUs (AMD EPYC, Intel Xeon).", "vdW-DF2 single point, 2 runs (77 atoms): 69 to 223 s each on 8 vCPUs (AMD EPYC, Intel Xeon)."]}